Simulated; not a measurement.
{"reaction": "HfCp2(NH2)2 → HfCp2(NH2) + NH2", "what": "Loss of NH2 from diamidobis(cyclopentadienyl)hafnium as a radical, in the gas", "ligands": {"Cp": "cyclopentadienyl", "NH2": "amido"}, "about": "Each species is calculated as one uncharged molecule in vacuum, in its lowest form found, whatever its form in a real solid, liquid or vapour. Molecules are chosen to fill series, and some have never been made.", "series": ["Loss of NH2 from MCp2(NH2)2 as a radical, in the gas", "Loss of X from HfCp2X2 as a radical, in the gas", "Loss of NH2 from Hf(NH2)2Z2 as a radical, in the gas", "Loss of NH2 from Hf(NH2)ₙCp₄₋ₙ as a radical, in the gas"], "method": {"program": "The DFT code, in Gaussian basis sets, with all electrons and scalar relativity (X2C).", "structures": "Shapes, conformers and spins were searched with the learned potential OrbMol-v2. The lowest few of each spin were then relaxed in PBE0-D3(BJ), which also gave the harmonic vibrations. That used x2c-TZVPPall on C and H, and the energies' basis on other atoms.", "energies": "Single points on those structures, each with a search for lower electronic states, in x2c-TZVPPall (quadruple zeta from K on) with added diffuse functions, and with no counterpoise correction. Open shells are unrestricted, and so is a singlet where that lowers it. Each species has the spin that is lowest in ωB97M-V, which is the main method. ωB97M(2) is a double hybrid. Its second-order term can fail badly for a partly filled d shell, above all in the first row.", "CCSD(T)": "On restricted Hartree–Fock orbitals, in x2c-TZVPPall, plus MP2's change on going to x2c-QZVPPall with added diffuse functions. Hf to Hg instead have cc-pwCVTZ-PP and cc-pwCVQZ-PP, with core potentials. The valence is correlated, with any shells just under it, and the rest is frozen. It isn't extrapolated to a complete basis.", "thermal_terms": "An ideal gas at 1 bar, of rigid rotors with PBE0-D3(BJ)'s unscaled harmonic vibrations. The entropy of modes under about 100 cm⁻¹ is damped by Grimme's formula. Only one conformer counts, so entropies and free energies of floppy molecules are rough. All the methods share these terms, and the spin–orbit shift.", "charges_and_bond_orders": "Intrinsic charges and spin populations come from the DFT code's own form of intrinsic atomic orbitals, and bond orders are Wiberg–Mayer indices in similar orbitals.", "spin_orbit_coupling": "Its shift is that of self-consistent two-component PBE0, in a triple-zeta basis with spin–orbit core potentials on heavy atoms. A light degenerate radical has its first-order lowering instead, and a free F, Cl or Br atom has its hydride's shift plus that lowering (an atom's from the DFT code's built-in PBE atom)."}, "check_against_measurements": "This reaction counts as unchecked, as the check had too few cases like it. On 30 measured transition metals' bond enthalpies (nearly all to F, Cl or methyl, and none of them to Zr or Hf), ωB97M-V is off by a mean of 18 kJ/mol (4.8%), and passes the marks that were set beforehand.", "check_of_the_search": "Of 139 random reactions that were searched again, with 2.5 times the effort and other random starts, 0 of 263 species and 2 of 32 saddles came out over 4 kJ/mol lower. The largest fall in a barrier was 41 kJ/mol (13%). The reaction enthalpies moved by a mean of 0.1 kJ/mol (0.04%). That leaves out 1 whose repeat hadn't ended.", "products_less_reactants": {"enthalpy_at_298_K_kJ_per_mol": {"ωB97M-V": 364.6, "PBE0-D3(BJ)": 346.8, "r²SCAN-D4": 343.0, "ωB97M(2)": 366.6, "CCSD(T)": 363.1}, "agreement": "The 5 values agree on its sign. They span 24 kJ/mol, or 6% of ωB97M-V's.", "its_parts_kJ_per_mol": {"ωB97M-V electronic energy": 378.4, "spin–orbit shift": 0.0, "PBE0-D3(BJ) zero-point energy": -17.8, "heating to 298 K": 3.9}, "PBE0-D3(BJ)_entropy_at_298_K_J_per_mol_K": 159, "ωB97M-V_Gibbs_energy_at_1_bar_kJ_per_mol": {"298 K": 317, "500 K": 286, "700 K": 256}, "D3(BJ)_dispersion's_part_of_PBE0's_value_kJ_per_mol": 12.9}, "the_broken_bond_in_PBE0-D3(BJ)": {"ligand": "NH2", "distances_Å": {"Hf–N": 2.066}, "bond_order": 0.98, "relaxed_force_constant_N_per_m": 263, "ligand's_intrinsic_charge_e": -0.36, "ligand's_Bader_charge_e": -0.63, "electronic_energy_to_part_the_unrelaxed_fragments_kJ_per_mol": 407, "their_relaxation_afterwards_kJ_per_mol": {"the rest": -45, "the ligand": -2}}, "ceilings_on_the_rate": {"method": "A rough ceiling, as no path was searched: the equilibrium constant, times the rate at which the two products would rejoin if every collision of hard spheres 5 Å across did so, and at most kT/h. A barrier to rejoining, a change of spin or the need to line up makes the real rate lower, perhaps by powers of ten. It's the forward rate alone, in the high-pressure limit, so a small molecule at a reactor's pressure can be far slower, and a surface far faster. The rates aren't checked against measurements, and an error of 10 kJ/mol changes one 8-fold at 300 °C. The methods share their entropies, whose error can be tenfold too, and isn't in the spread.", "200 °C": {"log10_of_the_rate_per_s": {"ωB97M-V": -22.0, "PBE0-D3(BJ)": -20.1, "r²SCAN-D4": -19.6, "ωB97M(2)": -22.2, "CCSD(T)": -21.9}, "spread_across_methods_in_powers_of_ten": 2.6, "in_ωB97M-V": {"set_by": "the products' parting", "ΔH_kJ_per_mol": 363, "log10_of_the_prefactor_of_exp(−ΔH/RT)_per_s": 18.1}}, "300 °C": {"log10_of_the_rate_per_s": {"ωB97M-V": -15.1, "PBE0-D3(BJ)": -13.5, "r²SCAN-D4": -13.1, "ωB97M(2)": -15.3, "CCSD(T)": -15.0}, "spread_across_methods_in_powers_of_ten": 2.1, "in_ωB97M-V": {"set_by": "the products' parting", "ΔH_kJ_per_mol": 362, "log10_of_the_prefactor_of_exp(−ΔH/RT)_per_s": 17.9}}, "400 °C": {"log10_of_the_rate_per_s": {"ωB97M-V": -10.2, "PBE0-D3(BJ)": -8.9, "r²SCAN-D4": -8.6, "ωB97M(2)": -10.4, "CCSD(T)": -10.1}, "spread_across_methods_in_powers_of_ten": 1.8, "in_ωB97M-V": {"set_by": "the products' parting", "ΔH_kJ_per_mol": 361, "log10_of_the_prefactor_of_exp(−ΔH/RT)_per_s": 17.8}}}, "species": [{"species": "HfCp2(NH2)2", "name": "diamidobis(cyclopentadienyl)hafnium", "formula": "C10H14HfN2", "spin": "singlet", "starts_relaxed": {"by the learned potential": 32, "by DFT, until clearly higher": 1}, "in_PBE0-D3(BJ)": {"bonds_to_the_centre": [{"ligand": "Cp", "count": 2, "binds": "by 5 of its 5 possible donor atoms", "distances_Å": {"Hf–C": [2.51, 2.514, 2.528, 2.531, 2.536]}, "sum_of_those_bonds'_orders": 1.17, "ligand's_intrinsic_charge_e": -0.3}, {"ligand": "NH2", "count": 2, "distances_Å": {"Hf–N": 2.066}, "bond_order": 0.98, "relaxed_force_constant_N_per_m": 263, "ligand's_intrinsic_charge_e": -0.36}], "angles_degrees": {"Cp–Hf–Cp": [132], "Cp–Hf–N": [103, 105], "N–Hf–N": [105]}, "centre's_charge_e": {"intrinsic": 1.32, "Bader": 2.33}, "dipole_moment_D": 0.31, "highest_filled_level_eV": -5.69, "orbital_gap_eV": 5.46, "zero_point_energy_kJ_per_mol": 576.5, "entropy_at_298_K_J_per_mol_K": 480, "strongest_harmonic_infrared_bands_[cm⁻¹,km/mol]": [[356, 173], [414, 78], [549, 83], [816, 315], [1562, 113]], "atoms_Å": "Hf 0.000 0.000 0.000; C -2.106 -1.284 0.465; C -1.549 -0.967 1.728; C -1.617 0.427 1.895; C -2.215 0.977 0.738; C -2.531 -0.083 -0.132; H -2.200 -2.270 0.038; H -1.142 -1.671 2.436; H -1.241 0.979 2.741; H -2.395 2.025 0.553; H -2.981 0.005 -1.107; C 1.617 -1.564 1.112; C 2.417 -0.579 0.505; C 2.267 -0.690 -0.890; C 1.392 -1.770 -1.149; C 0.990 -2.309 0.084; H 1.511 -1.726 2.174; H 3.005 0.158 1.027; H 2.736 -0.060 -1.630; H 1.058 -2.098 -2.120; H 0.319 -3.142 0.223; N 0.737 1.764 0.783; H 0.164 2.523 1.118; H 1.669 2.117 0.634; N -0.364 0.415 -1.991; H -1.147 0.947 -2.338; H 0.329 0.365 -2.720"}}, {"species": "HfCp2(NH2)", "name": "amidobis(cyclopentadienyl)hafnium", "formula": "C10H12HfN", "spin": "doublet", "⟨S²⟩_in_ωB97M-V": 0.753, "starts_relaxed": {"by the learned potential": 32, "by DFT, until clearly higher": 1}, "in_PBE0-D3(BJ)": {"bonds_to_the_centre": [{"ligand": "Cp", "count": 2, "binds": "by 5 of its 5 possible donor atoms", "distances_Å": {"Hf–C": [2.459, 2.46, 2.46, 2.496, 2.496]}, "sum_of_those_bonds'_orders": 1.32, "ligand's_intrinsic_charge_e": -0.35}, {"ligand": "NH2", "count": 1, "distances_Å": {"Hf–N": 2.045}, "bond_order": 1.08, "relaxed_force_constant_N_per_m": 302, "ligand's_intrinsic_charge_e": -0.31}], "angles_degrees": {"Cp–Hf–Cp": [140], "Cp–Hf–N": [110]}, "centre's_charge_e": {"intrinsic": 1.01, "Bader": 1.89}, "centre's_intrinsic_spin_population": 0.91, "dipole_moment_D": 0.09, "highest_filled_level_eV": -3.81, "orbital_gap_eV": 2.91, "zero_point_energy_kJ_per_mol": 508.3, "entropy_at_298_K_J_per_mol_K": 444, "strongest_harmonic_infrared_bands_[cm⁻¹,km/mol]": [[521, 84], [591, 62], [785, 119], [816, 78], [1558, 62]], "atoms_Å": "Hf 0.000 0.000 0.000; C 1.506 1.713 -0.922; C 2.255 1.067 0.091; C 1.645 1.327 1.329; C 0.507 2.139 1.104; C 0.443 2.401 -0.287; H 1.743 1.732 -1.974; H 3.123 0.446 -0.071; H 1.961 0.941 2.286; H -0.148 2.538 1.862; H -0.295 3.014 -0.779; C -2.458 0.050 0.083; C -2.117 -1.323 0.032; C -1.508 -1.583 -1.206; C -1.461 -0.376 -1.944; C -2.079 0.626 -1.155; H -2.973 0.548 0.890; H -2.264 -2.035 0.830; H -1.104 -2.531 -1.528; H -1.085 -0.258 -2.948; H -2.227 1.654 -1.444; N 0.896 -1.659 0.791; H 1.798 -1.689 1.242; H 0.514 -2.593 0.801"}}, {"species": "NH2", "name": "aminyl radical", "formula": "H2N", "smiles": "[NH2]", "spin": "doublet", "⟨S²⟩_in_ωB97M-V": 0.753}], "run_times": ["search over shapes, conformers and spins, with the learned potential OrbMol-v2, 3 runs (3 to 27 atoms): 13 to 375 s each on 4 vCPUs (AMD EPYC).", "PBE0-D3(BJ) relaxations and vibrations, in the DFT code, 2 runs (24 to 27 atoms): 543 to 678 s each on 16 vCPUs (AMD EPYC).", "single points in four functionals, with PBE0's charges and bond orders, in the DFT code, 2 runs (24 to 27 atoms): 219 to 344 s each on 16 vCPUs (AMD EPYC).", "PBE0-D3(BJ) relaxations and vibrations, in the DFT code (3 atoms): 11 s on 4 vCPUs (AMD EPYC).", "single points in four functionals, with PBE0's charges and bond orders, in the DFT code (3 atoms): 13 s on 4 vCPUs (AMD EPYC).", "PBE0 single points without and with spin–orbit coupling, in the DFT code, 2 runs (24 to 27 atoms): 43 to 223 s each on 8 vCPUs (AMD EPYC).", "CCSD(T) in a triple-zeta basis, and MP2 in a quadruple-zeta one, in the DFT code, 2 runs (24 to 27 atoms): 71 to 152 s each on one H200.", "PBE0 single points without and with spin–orbit coupling, in the DFT code (3 atoms): 6 s on 4 vCPUs (AMD EPYC).", "CCSD(T) in a triple-zeta basis, and MP2 in a quadruple-zeta one, in the DFT code (3 atoms): 6 s on 4 vCPUs (AMD EPYC).", "PBE0-D3(BJ) single points of the two unrelaxed fragments, in the DFT code (24 atoms): 48 s on 8 vCPUs (AMD EPYC)."]}